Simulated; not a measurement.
{"material": "amorphous SiO₂/largely crystalline HfO₂ with an oxide layer of Nd, at 3.6×10¹⁴ cations/cm²", "family": "thinner and thicker dipole layers between amorphous silica and largely crystalline hafnia", "design": {"dopant": "Nd", "codopant": null, "share": 50, "cations": 4}, "added_cations_1e14_per_cm2": {"Nd": 3.63}, "method": "Learned potentials made this structure. NEP89 quenched the two films, and PET-MAD relaxed them, and then, with every mass set to 25 u, melted the middle of the stack at 5000 K, held it at 3200 K for 4.5 ps, cooled it to 1400 K in 9 ps and then to 100 K, and relaxed it. r²SCAN in our DFT code at 500 eV (PAW, Γ point, dipole correction) then relaxed it for up to 12 steps, towards 0.12 eV/Å. Atoms tagged 0 stayed where the potentials put them, and those tagged 2 moved as one body. The undoped stacks' and crystalline oxides' values were calculated beforehand in our DFT code, with the same PAW files. A threshold shift is the vacuum step of a blank, which is the same stack with a layer of HfO₂, less this stack's. The learned potential is poor for open 4f shells, so it melted La in place of Nd, and only the DFT relaxation tells the two apart. There Nd is trivalent, with its 4f electrons held in the core, so their levels are left out of the gap. The blank's layer has as many cations as this one. What HSE06 adds to the blank is taken from a blank with eight. No cell was tested for whether bonds still join the silica to the hafnia.", "check_against_measurements": "At this dose the method failed its check. With La, Al and Y, mean shifts from the blank were 0.165 V off, where predicting no shift gives 0.166, though the three came out in the measured order. From the stack with no layer, which wasn't the check's zero, they were 0.05 V off. The measured values were interpolated or scaled from other doses, and the other elements and quantities are unchecked at this one. No measured shift was compared for Nd.", "limits": "There is no silicon channel, gate metal or fixed charge, and the layer was put at the interface by hand. The potentials have no explicit long-range electrostatics. PET-MAD's energies favour large dipoles more than r²SCAN's do, so it probably exaggerates differences between layers. The slab's free faces can set its gap. The melt's height is fixed by an assumed volume for each oxide, which the added thickness mostly repeats.", "note": "This is one small glass. Its step scatters from glass to glass by 0.6 to 1.2 V, depending on the layer, so only the mean of many is a prediction. A state's shares are as our DFT code divides it among the atoms, and another division would give other shares.", "caution": "Some of these results are doubtful; see the notes after them.", "zero_of_the_shifts": "The blank only adds HfO₂ to HfO₂, which should shift nothing, yet its vacuum step lies 0.21 ± 0.05 V from that of the stack with no layer, for an unknown cause. So the zero of these shifts is unsure by about that much, and those from the blank were mostly more negative than the measured ones.", "threshold_shift_of_all_cells_V": {"mean": -0.3, "standard_error": 0.073, "cells": 127, "mean_from_the_stack_with_no_layer": -0.086}, "r2SCAN": {"vacuum_step_hafnia_less_silica_eV": -1.655, "slab_gap_eV": 3.317, "highest_filled_state_shares": {"O": 0.94, "Si": 0.06, "Hf": 0.0, "Nd": 0.0}, "lowest_empty_state_shares": {"O": 0.39, "Si": 0.0, "Hf": 0.61, "Nd": 0.0}, "threshold_shift_V": 0.656, "largest_force_left_eV_per_angstrom": 1.212, "dopants": {"Nd": {"effective_coordination_number": 5.85, "oxygen_bond_angstrom": 2.411, "share_of_its_oxygens_on_Si": 0.45, "share_of_its_oxygens_on_Hf": 0.77}}, "Si_O_Si_bridges": 41, "oxygens_on_one_Si": 14, "O_O_bonds": 0}, "structure_from_the_learned_potentials": {"cell_angstrom": [10.5, 10.5, 28.0], "elements": "O O Si O O O O Si Si O O Si O O O Si O O Si Si Si O O Si O O O Si O O Si Si O O O O O Si Si O O O Si Si O O Si O O Si O O O O O O O O O Si O Si Si O O O O Si Si O O Si O Hf O Hf O Hf Hf O O Hf Hf O O O O Hf O O O O O O O Hf O Hf O Hf O Hf O O Hf O O Hf O O O Hf O Hf O O O O O Hf O O O Hf O O O O Hf Hf O Hf Hf Hf O O O Hf O O O O O Hf O O O O O Nd O Nd Nd Nd", "tags": "0111010001010011100100100000110011000100101011101110101000011010111101111122111211212222112221121111121221112222222211111211121212211212222112221111111111", "positions_angstrom": [[2.293, 9.936, 7.218], [6.753, 0.25, 10.808], [5.248, 6.644, 14.48], [3.896, 6.273, 10.704], [10.026, 10.475, 7.423], [1.17, 5.782, 14.119], [7.614, 9.796, 6.114], [3.198, 8.731, 6.623], [0.568, 2.601, 8.691], [1.865, 2.521, 13.401], [9.346, 1.275, 5.326], [3.742, 10.234, 11.228], [1.461, 1.271, 8.698], [9.196, 4.045, 5.457], [5.305, 6.767, 12.879], [6.804, 5.738, 9.736], [0.184, 8.278, 12.111], [6.15, 9.936, 8.27], [1.002, 10.329, 8.117], [8.316, 0.66, 15.58], [3.392, 6.002, 7.499], [3.493, 7.612, 7.776], [8.223, 2.168, 16.223], [0.441, 7.893, 5.823], [5.853, 1.203, 6.308], [0.282, 7.858, 7.464], [1.754, 5.787, 7.566], [6.083, 5.442, 6.765], [6.441, 7.093, 10.611], [4.249, 0.235, 9.797], [0.398, 6.431, 8.275], [9.341, 2.633, 6.246], [8.352, 5.234, 10.054], [3.327, 3.627, 11.071], [2.081, 8.043, 5.551], [0.166, 2.857, 7.149], [4.703, 9.292, 6.141], [4.152, 4.729, 10.125], [6.062, 10.117, 6.653], [10.09, 9.16, 5.242], [1.247, 1.966, 11.086], [6.029, 2.026, 8.769], [5.004, 7.289, 11.393], [9.2, 10.286, 6.018], [0.825, 9.364, 9.444], [0.49, 4.051, 9.522], [0.696, 9.389, 11.048], [9.614, 5.577, 7.679], [10.06, 0.023, 11.414], [2.599, 2.362, 11.89], [9.723, 1.95, 9.485], [6.267, 6.156, 8.208], [5.003, 10.297, 16.938], [4.55, 5.86, 6.298], [3.67, 1.148, 12.111], [10.116, 6.56, 5.311], [7.469, 5.895, 5.992], [5.995, 3.833, 6.769], [8.076, 2.392, 7.226], [5.912, 0.509, 9.508], [4.535, 8.833, 11.596], [9.087, 5.544, 6.102], [10.119, 1.586, 10.979], [3.85, 4.76, 8.469], [2.213, 9.692, 11.563], [3.624, 6.806, 14.91], [5.775, 4.563, 10.249], [10.14, 5.459, 13.544], [6.465, 2.39, 7.251], [8.49, 10.26, 17.009], [0.182, 6.492, 9.859], [9.977, 5.09, 10.386], [6.422, 5.118, 18.895], [8.138, 0.892, 18.699], [4.702, 0.596, 20.749], [8.194, 1.858, 22.328], [1.186, 4.643, 16.91], [1.287, 5.98, 18.569], [2.7, 5.011, 15.56], [6.44, 3.009, 22.757], [3.562, 3.25, 15.267], [6.558, 8.893, 16.743], [9.94, 4.444, 21.225], [9.973, 1.989, 18.39], [4.701, 5.846, 20.743], [9.947, 0.568, 22.702], [1.19, 0.602, 20.744], [4.696, 7.106, 22.325], [9.728, 4.132, 14.486], [6.123, 7.882, 15.076], [9.95, 8.259, 22.755], [8.197, 8.574, 20.942], [4.699, 8.573, 20.936], [6.546, 10.008, 19.043], [9.41, 0.694, 14.386], [4.695, 1.858, 22.328], [6.396, 2.018, 18.418], [4.494, 6.054, 18.696], [9.908, 9.98, 19.121], [2.531, 1.564, 15.612], [8.056, 7.668, 17.423], [1.192, 1.859, 22.326], [9.88, 8.659, 15.16], [1.191, 3.326, 20.935], [1.193, 7.109, 22.322], [2.92, 1.591, 17.619], [10.093, 7.147, 18.753], [9.944, 3.526, 17.039], [6.45, 0.568, 22.699], [4.694, 3.32, 20.933], [2.943, 5.816, 22.687], [9.947, 9.696, 21.228], [8.19, 5.852, 20.744], [2.942, 4.439, 21.222], [8.191, 3.325, 20.937], [1.185, 5.849, 20.742], [8.354, 4.757, 16.984], [2.891, 4.707, 19.204], [5.255, 7.678, 17.709], [10.354, 2.389, 13.833], [1.194, 7.329, 16.742], [2.944, 8.256, 22.753], [2.842, 7.241, 18.814], [4.777, 0.774, 18.613], [1.023, 10.002, 17.15], [6.445, 5.816, 22.701], [0.665, 2.218, 15.826], [6.444, 8.258, 22.758], [10.046, 8.557, 17.21], [6.45, 9.692, 21.23], [8.202, 0.601, 20.746], [1.17, 0.704, 18.651], [8.347, 5.991, 18.582], [6.443, 4.443, 21.227], [2.63, 10.199, 14.966], [9.942, 3.01, 22.755], [2.944, 0.567, 22.695], [8.196, 7.106, 22.329], [2.943, 3.008, 22.753], [10.287, 4.945, 11.97], [9.964, 4.614, 18.972], [1.196, 8.576, 20.931], [9.94, 5.818, 22.697], [2.947, 9.692, 21.228], [2.986, 10.096, 19.132], [9.371, 2.39, 12.134], [5.832, 5.218, 14.893], [4.103, 5.145, 16.978], [7.111, 10.25, 15.031], [6.183, 3.814, 16.53], [9.052, 6.613, 13.61], [1.446, 8.243, 14.099], [8.425, 8.758, 13.308], [3.14, 8.714, 17.024]]}, "structure_after_r2SCAN": {"cell_angstrom": [10.5, 10.5, 28.0], "elements": "O O Si O O O O Si Si O O Si O O O Si O O Si Si Si O O Si O O O Si O O Si Si O O O O O Si Si O O O Si Si O O Si O O Si O O O O O O O O O Si O Si Si O O O O Si Si O O Si O Hf O Hf O Hf Hf O O Hf Hf O O O O Hf O O O O O O O Hf O Hf O Hf O Hf O O Hf O O Hf O O O Hf O Hf O O O O O Hf O O O Hf O O O O Hf Hf O Hf Hf Hf O O O Hf O O O O O Hf O O O O O Nd O Nd Nd Nd", "tags": "0111010001010011100100100000110011000100101011101110101000011010111101111122111211212222112221121111121221112222222211111211121212211212222112221111111111", "positions_angstrom": [[2.293, 9.936, 7.218], [6.164, 0.238, 10.843], [5.669, 7.121, 14.344], [4.005, 6.278, 10.662], [10.026, 10.475, 7.423], [1.568, 6.192, 13.913], [7.614, 9.796, 6.114], [3.198, 8.731, 6.623], [0.568, 2.601, 8.691], [2.33, 2.902, 13.339], [9.346, 1.275, 5.326], [3.929, 10.363, 11.075], [1.461, 1.271, 8.698], [9.196, 4.045, 5.457], [5.471, 6.975, 12.758], [6.896, 5.764, 9.719], [0.406, 8.384, 12.103], [6.15, 9.936, 8.27], [1.002, 10.329, 8.117], [8.806, 1.127, 15.34], [3.392, 6.002, 7.499], [3.493, 7.612, 7.776], [8.613, 2.615, 16.005], [0.441, 7.893, 5.823], [5.853, 1.203, 6.308], [0.282, 7.858, 7.464], [1.754, 5.787, 7.566], [6.083, 5.442, 6.765], [6.526, 7.156, 10.495], [4.05, 0.319, 9.544], [0.398, 6.431, 8.275], [9.341, 2.633, 6.246], [8.439, 5.254, 10.108], [3.376, 3.667, 10.883], [2.081, 8.043, 5.551], [0.166, 2.857, 7.149], [4.703, 9.292, 6.141], [4.259, 4.769, 10.065], [6.062, 10.117, 6.653], [10.09, 9.16, 5.242], [1.196, 2.098, 11.386], [6.029, 2.026, 8.769], [5.091, 7.365, 11.268], [9.2, 10.286, 6.018], [0.867, 9.382, 9.446], [0.54, 4.034, 9.542], [0.837, 9.513, 11.042], [9.614, 5.577, 7.679], [10.083, 0.069, 11.395], [2.764, 2.478, 11.8], [9.752, 1.967, 9.528], [6.267, 6.156, 8.208], [5.467, 10.809, 16.642], [4.55, 5.86, 6.298], [3.804, 1.278, 11.971], [10.116, 6.56, 5.311], [7.469, 5.895, 5.992], [5.995, 3.833, 6.769], [8.076, 2.392, 7.226], [5.693, 0.538, 9.391], [4.404, 8.807, 11.385], [9.087, 5.544, 6.102], [10.079, 1.659, 11.054], [3.85, 4.76, 8.469], [2.3, 9.952, 11.574], [4.068, 7.317, 14.875], [5.877, 4.574, 10.212], [10.524, 5.797, 13.481], [6.465, 2.39, 7.251], [8.948, 10.741, 16.765], [0.231, 6.504, 9.857], [10.072, 5.103, 10.419], [6.917, 5.665, 18.628], [8.614, 1.461, 18.394], [5.194, 1.206, 20.458], [8.686, 2.468, 22.037], [1.713, 5.176, 16.662], [1.762, 6.556, 18.29], [3.276, 5.401, 15.366], [6.932, 3.619, 22.466], [4.107, 3.646, 15.041], [7.008, 9.411, 16.445], [10.432, 5.054, 20.934], [10.441, 2.549, 18.116], [5.193, 6.456, 20.452], [10.439, 1.177, 22.411], [1.682, 1.211, 20.453], [5.188, 7.715, 22.034], [10.215, 4.483, 14.474], [6.63, 8.395, 14.704], [10.442, 8.869, 22.464], [8.689, 9.184, 20.65], [5.191, 9.183, 20.645], [7.019, 10.562, 18.753], [10.038, 1.121, 14.308], [5.187, 2.468, 22.037], [6.837, 2.571, 18.17], [4.972, 6.591, 18.403], [10.379, 10.565, 18.85], [3.006, 1.976, 15.311], [8.501, 8.194, 17.165], [1.684, 2.468, 22.036], [10.323, 9.053, 14.958], [1.683, 3.935, 20.644], [1.685, 7.719, 22.03], [3.403, 2.111, 17.349], [10.562, 7.718, 18.509], [10.487, 4.069, 16.737], [6.942, 1.178, 22.408], [5.186, 3.93, 20.642], [3.435, 6.426, 22.396], [10.439, 10.306, 20.937], [8.682, 6.461, 20.453], [3.434, 5.049, 20.932], [8.683, 3.934, 20.646], [1.677, 6.459, 20.45], [8.852, 5.264, 16.744], [3.355, 5.29, 18.931], [5.685, 8.172, 17.32], [10.785, 2.804, 13.566], [1.675, 7.894, 16.497], [3.436, 8.866, 22.462], [3.345, 7.792, 18.547], [5.238, 1.316, 18.312], [1.501, 10.54, 16.907], [6.937, 6.426, 22.41], [1.179, 2.682, 15.634], [6.936, 8.868, 22.467], [10.521, 9.104, 16.988], [6.942, 10.301, 20.94], [8.694, 1.21, 20.455], [1.642, 1.293, 18.352], [8.837, 6.535, 18.3], [6.935, 5.053, 20.936], [3.086, 10.562, 14.762], [10.434, 3.62, 22.464], [3.436, 1.177, 22.404], [8.688, 7.716, 22.038], [3.435, 3.618, 22.462], [10.53, 4.992, 11.99], [10.481, 5.203, 18.703], [1.688, 9.186, 20.64], [10.432, 6.427, 22.406], [3.439, 10.302, 20.937], [3.479, 10.645, 18.85], [9.332, 2.506, 12.168], [6.308, 5.753, 14.794], [4.629, 5.495, 16.797], [7.629, 10.715, 14.736], [6.746, 4.339, 16.382], [9.32, 6.812, 13.562], [1.88, 8.599, 13.954], [8.843, 8.975, 13.269], [3.596, 9.272, 16.806]]}, "notes_on_the_results": {"known_limit": "Where our DFT code holds a lanthanide's 4f shell in the core, it uses pslibrary's PAW files with an added f projector. That projector was set by agreement with VASP, so a repeat in VASP isn't wholly independent. "}, "run_times": ["melt and quench of 2 cells with the learned potential PET-MAD, 64 runs (154 atoms): 2,499 to 5,071 s each on 4 vCPUs (AMD EPYC, Intel Xeon).", "r²SCAN relaxation in our DFT code, 127 runs (154 atoms): 107 to 627 s each on 16 vCPUs (AMD EPYC, Intel Xeon).", "HSE06 single point in our DFT code, 4 runs (154 atoms): 523 to 857 s each on 16 vCPUs (AMD EPYC, Intel Xeon)."]}